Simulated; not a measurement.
{"formula": "Si", "crystal": "Si", "space_group": "Fd-3m", "property": "how much a point defect lowers the lattice thermal conductivity", "of": {"defect": "W on Si's site", "site": "8a (0.125, 0.125, 0.125)", "charge": 0, "unpaired_electrons": 2, "guest's_distance_from_that_site_in_r²SCAN_Å": 0.0, "masses_amu": {"W": 183.8, "Si": 28.1}, "1e20_per_cm3_as_percent_of_the_atoms": 0.2}, "series": ["Defects on Si's site in Si, at a charge of 0, as scatterers of heat", "W on Si's site in Si, at each charge, as a scatterer of heat", "W on Si's site in different crystals, at a charge of 0, as a scatterer of heat"], "method": {"programs": "VASP 6.6.1 for the forces, phono3py 4.13 for three-phonon scattering and the Boltzmann equation, FourPhonon 1.3 for four-phonon scattering, and our own scripts for the sum over the three lowest branches, isotope scattering (by Tamura's formula), relaxations, force constants and T-matrix", "steps": ["The defect's spin and starting structure were taken from a separate search of ours in VASP, among several structures. By that search's energies in r²SCAN, set against HSE06's band edges, this is its stable charge for Fermi levels from 0 to 1.09 eV above the valence-band top, in a gap of 1.14 eV.", "It was relaxed in r²SCAN in supercells of 64 and 216 sites, and from r²SCAN's structure in HSE06 and in PBEsol in 64, each at that method's own lattice constants, with its spin held. Since one k-point can distort a defect in the small supercell, r²SCAN relaxed it there with 4 symmetric ones, and the force that one alone then leaves was taken out of the other two methods' relaxations. Its distances and stretching constants are given for the large supercell in r²SCAN, and for the small one in the other two. ", "In each of those, force constants were calculated for the guest and its first neighbours, and for any far-moved or spin-bearing atoms and their neighbours, by moves of ±0.02 Å, with symmetry used for equivalent atoms. In r²SCAN's small supercell that was done for the nearest 17 atoms, out to about the second neighbours, and every method takes the outer ones' part from there. HSE06 and PBEsol take the change from the small supercell to the large one from r²SCAN. Further out, to about 11 Å, the change in the force constants comes from the defect's strain and the pure crystal's third-order constants.", "Each phonon's rate of scattering is the T-matrix's, which holds to all orders for one defect in an endless crystal (after Mingo and others, 2010). It's averaged over the defect's orientations, multiplied by the concentration, and added to the phonon's other rates. A rate that is given for a frequency is a weighted mean over the phonons within about 12% of it, each scaled to it as the fourth power (or within about 20% and as the square, for the pure crystal's). So near a sharp resonance it can be far from the rate at that very frequency. Mass and bonds interfere, so their separate parts don't add up to the whole. A resonance here is a frequency at which one scattering channel's phase shift rises through an odd multiple of π/2, where that channel scatters as strongly as it can. It may be sharp or very broad, and is counted only if the shift goes on by at least 0.1π before it falls back. The shifts are found with the crystal's spectrum smoothed over about 0.2% of its highest frequency, so a resonance that needs a sharper feature of that spectrum, such as a flat band's edge, isn't counted. In 200 tests on coarser grids of frequencies and wavevectors, 96% gave the same result within 3%. In the others the lowest resonance moved by up to 60%, or was found on only one grid.", "The pure crystal was relaxed in each method, at 0 K and with no thermal expansion. HSE06's was relaxed in r²SCAN with the hybrid's change in the forces and stress added, as found in a supercell of 64 atoms.", "Its harmonic force constants come from moving each atom by ±0.02 Å, in r²SCAN in a supercell of 216 atoms. HSE06's and PBEsol's are those, plus the method's own difference from r²SCAN in 64 atoms. Each supercell has one k-point, away from Γ, and a cutoff of 420 eV.", "Its third- and fourth-order constants were fitted to the forces in small, randomly shaken supercells, in r²SCAN and in PBEsol. HSE06 has no fit of its own. It takes r²SCAN's, with the third order multiplied by 1.02, the ratio of the two methods' cubic forces in one shaken supercell.", "The conductivity is the lattice's alone, with three-phonon, four-phonon and natural isotope scattering, and is a mean over directions unless one is named. Relaxation times were summed over a mesh of 29,791 wavevectors, except in the three lowest branches, which our own script summed over 6,000 distinct ones that crowd towards Γ. There the three- and four-phonon rates are interpolated, with the three-phonon ones near Γ calculated on meshes two and four times as fine. For longer waves than were calculated, both are taken to fall as the square of the frequency. What the full solution of the Boltzmann equation adds to the relaxation times' result was taken from a mesh of 9,261 wavevectors, and the tunnelling between branches was added."], "known_error": "This method missed our pass mark against measurements at 300 K. For 11 impurities that give few free carriers, r²SCAN's added thermal resistivity is typically off by a factor of 1.6, either way, where the mark was 1.5. The worst three are off by 2.5 to 3, and the conductivity itself typically by 22%. Of 21 pairs of their samples that differ clearly, 15 are in the right order. A twelfth impurity gave no result. The change in the force constants is cut off beyond the nearest atoms, in every method alike. Against r²SCAN's own forces for a frozen sound wave, on ten dopants, that put the bonds' part of the scattering off by about 10% in the middle of the acoustic band, and by a typical factor of 1.5 (2.7 at worst) at the lowest frequencies tested, either way. Against published calculations of 12 defects, r²SCAN's added resistivity is within 40% for nine. For three shallow dopants it's about two to four times smaller than theirs, which we haven't explained."}, "results": {"r²SCAN": {"mean_conductivity_at_300_K_W_per_m_K": {"pure": 159, "1e17 per cm³": 157, "1e18 per cm³": 147, "1e19 per cm³": 113, "1e20 per cm³": 51.5, "1e21 per cm³": 13.8}, "defects_per_cm3_that_lower_it_by": {"a tenth": 1.5e+18, "half": 3.6e+19}, "with_1e20_defects_per_cm3": {"fall_at_300_K_percent": 68, "added_thermal_resistivity_at_300_K_m_K_per_kW": 13, "conductivity_at_300_K_with_part_of_the_scattering_W_per_m_K": {"the change of mass alone": 56.9, "the change of the bonds alone": 102}, "other_conductivities_W_per_m_K": {"at 200 K": {"pure": 285, "with_defects": 66.1}, "at 400 K": {"pure": 110, "with_defects": 43.2}, "at 600 K": {"pure": 67.1, "with_defects": 32.7}, "with boundaries that limit free paths to 20 nm, at 300 K": {"pure": 17.9, "with_defects": 12.8}, "with boundaries that limit free paths to 100 nm, at 300 K": {"pure": 46.2, "with_defects": 23.1}, "with boundaries that limit free paths to 1000 nm, at 300 K": {"pure": 95.0, "with_defects": 32.5}}, "below_which_half_of_the_heat_is_carried_by_relaxation_times_at_300_K": {"frequency_THz": {"pure": 3.1}, "free_path_nm": {"pure": 370}}, "mean_scattering_rates_of_phonons_at_300_K_per_ns": {"1 THz": {"by_the_defects": 1.3, "by_their_mass_alone": 1.1, "by_their_bonds_alone": 0.099, "in_the_pure_crystal": 0.95}, "1.5 THz": {"by_the_defects": 14, "by_their_mass_alone": 9.5, "by_their_bonds_alone": 0.53, "in_the_pure_crystal": 2.5}, "2 THz": {"by_the_defects": 330, "by_their_mass_alone": 96, "by_their_bonds_alone": 1.9, "in_the_pure_crystal": 5.5}, "3 THz": {"by_the_defects": 89, "by_their_mass_alone": 180, "by_their_bonds_alone": 17, "in_the_pure_crystal": 14}, "4 THz": {"by_the_defects": 150, "by_their_mass_alone": 78, "by_their_bonds_alone": 120, "in_the_pure_crystal": 41}, "6 THz": {"by_the_defects": 110, "by_their_mass_alone": 73, "by_their_bonds_alone": 81, "in_the_pure_crystal": 53}}}, "lowest_resonance": {"frequency_THz": 2.2}, "the_guest's_neighbours": [{"to": "4 Si", "distance_Å": 2.44, "stretching_constant_eV_per_Å2": 10.3}], "Si's_neighbours_in_the_pure_crystal": [{"to": "4 Si", "distance_Å": 2.36, "stretching_constant_eV_per_Å2": 7.8}], "principal_stiffnesses_against_moving_that_atom_alone_eV_per_Å2": {"W": [16.4, 16.4, 16.4], "Si in the pure crystal": [13.8, 13.8, 13.8]}}, "HSE06": {"mean_conductivity_at_300_K_W_per_m_K": {"pure": 167, "1e17 per cm³": 165, "1e18 per cm³": 154, "1e19 per cm³": 117, "1e20 per cm³": 52.9, "1e21 per cm³": 14.2}, "defects_per_cm3_that_lower_it_by": {"a tenth": 1.4e+18, "half": 3.4e+19}, "with_1e20_defects_per_cm3": {"fall_at_300_K_percent": 68, "added_thermal_resistivity_at_300_K_m_K_per_kW": 13, "conductivity_at_300_K_with_part_of_the_scattering_W_per_m_K": {"the change of mass alone": 58.9, "the change of the bonds alone": 105}, "other_conductivities_W_per_m_K": {"at 200 K": {"pure": 302, "with_defects": 68.0}, "at 400 K": {"pure": 116, "with_defects": 44.5}, "at 600 K": {"pure": 70.9, "with_defects": 33.8}, "with boundaries that limit free paths to 20 nm, at 300 K": {"pure": 18.1, "with_defects": 12.8}, "with boundaries that limit free paths to 100 nm, at 300 K": {"pure": 46.6, "with_defects": 23.3}, "with boundaries that limit free paths to 1000 nm, at 300 K": {"pure": 97.0, "with_defects": 32.8}}, "below_which_half_of_the_heat_is_carried_by_relaxation_times_at_300_K": {"frequency_THz": {"pure": 3.0}, "free_path_nm": {"pure": 440}}, "mean_scattering_rates_of_phonons_at_300_K_per_ns": {"1 THz": {"by_the_defects": 1.3, "by_their_mass_alone": 1.1, "by_their_bonds_alone": 0.11, "in_the_pure_crystal": 0.88}, "1.5 THz": {"by_the_defects": 15, "by_their_mass_alone": 9.3, "by_their_bonds_alone": 0.59, "in_the_pure_crystal": 2.3}, "2 THz": {"by_the_defects": 450, "by_their_mass_alone": 94, "by_their_bonds_alone": 2.1, "in_the_pure_crystal": 5.0}, "3 THz": {"by_the_defects": 79, "by_their_mass_alone": 180, "by_their_bonds_alone": 21, "in_the_pure_crystal": 13}, "4 THz": {"by_the_defects": 150, "by_their_mass_alone": 77, "by_their_bonds_alone": 140, "in_the_pure_crystal": 39}, "6 THz": {"by_the_defects": 120, "by_their_mass_alone": 72, "by_their_bonds_alone": 85, "in_the_pure_crystal": 56}}}, "lowest_resonance": {"frequency_THz": 2.2}, "the_guest's_neighbours": [{"to": "4 Si", "distance_Å": 2.44, "stretching_constant_eV_per_Å2": 10.6}], "Si's_neighbours_in_the_pure_crystal": [{"to": "4 Si", "distance_Å": 2.35, "stretching_constant_eV_per_Å2": 8.1}], "principal_stiffnesses_against_moving_that_atom_alone_eV_per_Å2": {"W": [16.4, 16.4, 16.4], "Si in the pure crystal": [14.3, 14.3, 14.3]}}, "PBEsol": {"mean_conductivity_at_300_K_W_per_m_K": {"pure": 127, "1e17 per cm³": 126, "1e18 per cm³": 117, "1e19 per cm³": 89.7, "1e20 per cm³": 43.0, "1e21 per cm³": 12.2}, "defects_per_cm3_that_lower_it_by": {"a tenth": 1.3e+18, "half": 3.7e+19}, "with_1e20_defects_per_cm3": {"fall_at_300_K_percent": 66, "added_thermal_resistivity_at_300_K_m_K_per_kW": 15, "conductivity_at_300_K_with_part_of_the_scattering_W_per_m_K": {"the change of mass alone": 48.9, "the change of the bonds alone": 78.7}, "other_conductivities_W_per_m_K": {"at 200 K": {"pure": 231, "with_defects": 56.3}, "at 400 K": {"pure": 87.3, "with_defects": 35.4}, "at 600 K": {"pure": 52.9, "with_defects": 26.4}, "with boundaries that limit free paths to 20 nm, at 300 K": {"pure": 15.3, "with_defects": 11.0}, "with boundaries that limit free paths to 100 nm, at 300 K": {"pure": 36.2, "with_defects": 19.1}, "with boundaries that limit free paths to 1000 nm, at 300 K": {"pure": 73.1, "with_defects": 26.6}}, "below_which_half_of_the_heat_is_carried_by_relaxation_times_at_300_K": {"frequency_THz": {"pure": 2.6}, "free_path_nm": {"pure": 540}}, "mean_scattering_rates_of_phonons_at_300_K_per_ns": {"1 THz": {"by_the_defects": 1.9, "by_their_mass_alone": 1.4, "by_their_bonds_alone": 0.19, "in_the_pure_crystal": 1.1}, "1.5 THz": {"by_the_defects": 33, "by_their_mass_alone": 15, "by_their_bonds_alone": 1.0, "in_the_pure_crystal": 2.8}, "2 THz": {"by_the_defects": 660, "by_their_mass_alone": 250, "by_their_bonds_alone": 4.0, "in_the_pure_crystal": 6.3}, "3 THz": {"by_the_defects": 130, "by_their_mass_alone": 80, "by_their_bonds_alone": 110, "in_the_pure_crystal": 21}, "4 THz": {"by_the_defects": 140, "by_their_mass_alone": 50, "by_their_bonds_alone": 150, "in_the_pure_crystal": 66}, "6 THz": {"by_the_defects": 100, "by_their_mass_alone": 59, "by_their_bonds_alone": 90, "in_the_pure_crystal": 84}}}, "lowest_resonance": {"frequency_THz": 1.9}, "the_guest's_neighbours": [{"to": "4 Si", "distance_Å": 2.42, "stretching_constant_eV_per_Å2": 10.6}], "Si's_neighbours_in_the_pure_crystal": [{"to": "4 Si", "distance_Å": 2.35, "stretching_constant_eV_per_Å2": 7.7}], "principal_stiffnesses_against_moving_that_atom_alone_eV_per_Å2": {"W": [16.1, 16.1, 16.1], "Si in the pure crystal": [13.1, 13.1, 13.1]}}}, "agreement": "At 300 K, 1e20 of these defects per cm³ lower the mean conductivity by 68% in r²SCAN, 68% in HSE06 and 66% in PBEsol. So the methods agree closely on the added resistivity, whose largest value is 1.19 times the smallest. Beside that of the Si that it replaces, the guest's mean stiffness is 19% higher in r²SCAN, 15% higher in HSE06 and 23% higher in PBEsol. In every method the change of mass alone scatters more than that of the bonds. The lowest resonance is at 2.2 THz in r²SCAN, 2.2 THz in HSE06 and 1.9 THz in PBEsol.", "structure": {"host": {"cell_in_Å": {"r²SCAN": {"a": 5.44}, "HSE06": {"a": 5.432}, "PBEsol": {"a": 5.436}}, "sites_in_r²SCAN": [["Si", "8a", 0.125, 0.125, 0.125]], "origin_choice": 2, "starting_structure": "a measured one from the Crystallography Open Database"}, "the_guest's_place_in_r²SCAN_as_fractions_of_the_cell": [0.125, 0.125, 0.125], "nearby_atoms_in_r²SCAN_in_Å_from_the_guest_with_x_along_a_and_y_in_the_plane_of_a_and_b": [["W", 0.0, 0.0, 0.0], ["Si", 1.41, -1.41, 1.41], ["Si", 1.41, 1.41, -1.41], ["Si", -1.41, 1.41, 1.41], ["Si", -1.41, -1.41, -1.41], ["Si", 0.01, 2.74, 2.74], ["Si", 0.01, -2.74, -2.74], ["Si", -2.74, -2.74, 0.01], ["Si", -2.74, -0.01, 2.74], ["Si", 2.74, 2.74, 0.01], ["Si", 2.74, -0.01, -2.74], ["Si", -0.01, 2.74, -2.74], ["Si", -2.74, 0.01, -2.74], ["Si", -2.74, 2.74, -0.01], ["Si", -0.01, -2.74, 2.74], ["Si", 2.74, -2.74, -0.01], ["Si", 2.74, 0.01, 2.74]]}, "notes": {"on all the methods": ["These values are for this defect alone, spread at random, with no clusters or precipitates. The higher concentrations may be far more than the crystal can dissolve.", "Scattering by the defect's spin, or by its hopping between equivalent distortions, is left out.", "Spin–orbit coupling is left out.", "In r²SCAN, the added resistivity at 1e20 per cm³ changes by 2.6% without the finest mesh of wavevectors, by relaxation times, and by under 0.1% if the second neighbours' own force constants come from the strain alone.", "In the small supercell, one k-point leaves a force of up to 0.15 eV/Å in r²SCAN on the structure that was relaxed with several. So the defect feels its periodic images strongly there, and the other methods' differences from r²SCAN are less sure.", "The pure crystal's own force constants and scattering rates were calculated once beforehand, in 83 core-hours, which the runs below leave out."], "on r²SCAN": ["Left free, it lost some of the symmetry of r²SCAN's structure in the small supercell, but gained under 1 meV by that. The single k-point lacks that symmetry too and is the likely cause, so it was relaxed again with the symmetry held, and that is the structure used."]}, "run_times": ["r²SCAN relaxation in VASP, 3 runs (64 to 216 atoms): 535 to 1,657 s each on 32 vCPUs (AMD EPYC, Intel Xeon).", "r²SCAN relaxation in VASP (64 atoms): 73 s on 16 vCPUs (Intel Xeon).", "r²SCAN force constants in VASP (64 atoms): 558 s on 16 vCPUs (AMD EPYC).", "the change in the force constants, and the supercell's stability, 4 runs: 2 s each on 4 vCPUs (AMD EPYC, Intel Xeon).", "r²SCAN force constants in VASP, 2 runs (216 atoms): 2,283 to 2,713 s each on 32 vCPUs (AMD EPYC).", "the change in the force constants, matched between the supercells, 3 runs: 2 s each on 4 vCPUs (AMD EPYC, Intel Xeon).", "the T-matrix, and the Boltzmann equation in phono3py, 3 runs: 295 to 443 s each on 16 vCPUs (AMD EPYC, Intel Xeon).", "the scattering's phase shifts, for any resonances, 3 runs: 79 to 80 s each on 16 vCPUs (Intel Xeon).", "HSE06 relaxation in VASP (64 atoms): 345 s on 16 vCPUs (AMD EPYC).", "HSE06 single point, with the orbitals' phases, in VASP (64 atoms): 285 s on 16 vCPUs (Intel Xeon).", "HSE06 force constants in VASP, 2 runs (64 atoms): 815 to 1,489 s each on 16 vCPUs (AMD EPYC).", "PBEsol relaxation in VASP (64 atoms): 91 s on 16 vCPUs (Intel Xeon).", "PBEsol force constants in VASP (64 atoms): 269 s on 16 vCPUs (Intel Xeon)."]}